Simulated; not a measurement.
{"formula": "NaGaTeSe", "space_group": "Cc", "property": "Bader charges", "method": {"name": "r²SCAN+rVV10, with Bader's analysis of the density", "program": "our DFT code", "known_error": "In our tests on over 100 crystals, our DFT code's and VASP's mean charges of an element differed by 0.01 e in the median, and by about 0.3 e at most, in perchlorates, where our DFT code's match a calculation with all the electrons."}, "notes": ["A Bader charge is not an oxidation state: in a salt it's usually smaller, and in an alloy it also counts how the atoms share the space.", "Our own script averages the atoms' charges, and gives any maximum of the density on a bond between two like atoms of a non-metal or metalloid to those atoms.", "The values leave out spin–orbit coupling.", "The remaining notes are on the crystal's structure and ground state.", "The gap in r²SCAN+rVV10 is typically 20 to 30% too narrow, by our tests.", "With spin–orbit coupling a gap in r²SCAN+rVV10 is usually too narrow, so it needn't be nearer the real one than the gap without."], "caution": "The crystal's structure or ground state is in some doubt; see the notes after the results.", "values": {"mean_charges_e": {"Na": 0.85, "Ga": 0.92, "Te": -0.8, "Se": -0.97}, "mean_basin_volumes_Å3": {"Na": 10.7, "Ga": 16.0, "Te": 48.5, "Se": 39.6}}, "structure": {"cell": {"a": 9.35, "b": 10.213, "c": 6.483, "beta": 132.14}, "sites": [["Na", "4a", 0, 0.1348, 0], ["Ga", "4a", -0.006, 0.3849, 0.4156], ["Te", "4a", 0.1307, 0.1542, 0.6523], ["Se", "4a", 0.0866, 0.4079, 0.1504]], "relaxed_in": "r²SCAN+rVV10", "starting_structure": "a calculated one from the Open Quantum Materials Database"}, "ground_state": {"method": "r²SCAN+rVV10", "program": "our DFT code", "energy_above_hull_meV_per_atom": 16, "magnetic_order": "none"}, "notes_on_the_results": {"notes": ["The remaining notes are on the crystal's structure and ground state.", "The crystal's relaxation moved far from the starting structure."]}, "run_times": {"this_property": ["Our DFT code, r²SCAN+rVV10 single point with Bader charges (8 atoms, 180 k-points): 35 s on 4 vCPUs (AMD EPYC)."]}}